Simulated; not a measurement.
{"formula": "Ba4GeSI2", "space_group": "P2/m", "property": "electric field gradients and quadrupole couplings", "method": {"name": "r²SCAN+rVV10", "program": "our DFT code", "known_error": "In our tests on 74 crystals, 83 quadrupole couplings of various elements lay typically 10% from the measured ones, and within 25% four times in five, though small ones can be far off."}, "notes": ["The gradients are for atoms at rest. Vzz is the tensor's principal value of largest size. A coupling is the size of eQVzz/h, for the isotope's tabulated quadrupole moment Q (Stone, IAEA, INDC(NDS)-0833, 2021). A site's number counts its element's sites in the structure's order.", "Spin–orbit coupling is left out, which can move the gradients at and beside I. In our tests it moved some heavy elements' by next to nothing, and Bi's in Bi₂Se₃ by over half."], "caution": "Some of these results are doubtful; see the notes after them.", "structure": {"cell": {"a": 8.149, "b": 4.8, "c": 8.726, "beta": 108.78}, "sites": [["Ba", "2m", 0.2633, 0, 0.7982], ["Ba", "2n", 0.2356, 0.5, 0.2085], ["Ge", "1a", 0, 0, 0], ["S", "1e", 0.5, 0.5, 0], ["I", "1f", 0, 0.5, 0.5], ["I", "1g", 0.5, 0, 0.5]], "relaxed_in": "r²SCAN+rVV10", "starting_structure": "a calculated one from the Alexandria database"}, "values": {"sites": {"Ba1": {"Vzz_1e21_V_per_m2": -4.95, "asymmetry": 0.49, "isotope": "137Ba", "quadrupole_coupling_size_MHz": 28.2, "highest_NQR_line_MHz": 14.7}, "Ba2": {"Vzz_1e21_V_per_m2": -5.16, "asymmetry": 0.87, "isotope": "137Ba", "quadrupole_coupling_size_MHz": 29.5, "highest_NQR_line_MHz": 16.5}, "Ge": {"Vzz_1e21_V_per_m2": 3.09, "asymmetry": 0.26, "isotope": "73Ge", "quadrupole_coupling_size_MHz": 14.6, "highest_NQR_line_MHz": 2.42}, "S": {"Vzz_1e21_V_per_m2": -1.47, "asymmetry": 0.34, "isotope": "33S", "quadrupole_coupling_size_MHz": 2.46, "highest_NQR_line_MHz": 1.25}, "I1": {"Vzz_1e21_V_per_m2": 4.04, "asymmetry": 0.89, "Vzz_axis": "at 86° to its shortest bond (to Ba)", "isotope": "127I", "quadrupole_coupling_size_MHz": 67.1, "highest_NQR_line_MHz": 18.1}, "I2": {"Vzz_1e21_V_per_m2": -4.79, "asymmetry": 0.71, "Vzz_axis": "at 46° to its shortest bond (to Ba)", "isotope": "127I", "quadrupole_coupling_size_MHz": 79.8, "highest_NQR_line_MHz": 22.1}}}, "ground_state": {"method": "r²SCAN+rVV10", "program": "our DFT code", "energy_above_hull_meV_per_atom": 15, "magnetic_order": "none"}, "repeats": [{"of": "a calculation of field gradients", "report": ["Electric field gradients at I, by VASP in r²SCAN+rVV10, for the crystal at rest. Vzz is the tensor's principal value of largest size, in 10²¹ V/m², and η its asymmetry. C_Q is the size of eQVzz/h, for ¹²⁷I, which has spin 5/2 and Q = −688 mb. Every atom is held where it was in our DFT code's calculation of the field gradients.", "I1: Vzz = +3.88 at 87° to its shortest bond (to Ba) and η = 0.92, so ¹²⁷I has C_Q = 64.5 MHz and its highest NQR line at 17.3 MHz.", "I2: Vzz = −4.66 at 46° to its shortest bond (to Ba) and η = 0.70, so ¹²⁷I has C_Q = 77.5 MHz and its highest NQR line at 21.5 MHz.", "Of these sites I2 counts, since its gradient is the largest.", "Vzz at other sites: Ba1 −4.41, Ba2 −4.89 (with η = 0.81, so of unsure sign), Ge +2.92, S −1.43.", "Spin–orbit coupling is left out, which can move the gradients at and beside I.", "In our tests in r²SCAN, gradients of over 10²¹ V/m² differed between the two codes by 2.5% in the median, and by 14% or more at one site in ten.", "The number of sites follows from the structure, which the repeat holds, so it isn't checked."]}], "notes_on_the_results": {"notes": ["By Löwdin's projections, I1's p orbital along the axis of Vzz holds 1.76 electrons, and the two across it 1.78 each on average; I2's p orbital along the axis of Vzz holds 1.78 electrons, and the two across it 1.77 each on average. These counts move charge from anions to cations, so they compare only between sites with like neighbours, and to about 0.03 electron. In our tests an imbalance of under 0.2 electron followed the gradient poorly.", "At Ba1, Ba2, Ge and S, a coarser mesh of k-points may change the gradient by up to a quarter, or by 0.04 × 10²¹ V/m² where it is small.", "Where the asymmetry is near 1, Vzz's sign and axis say little.", "The remaining notes are on the crystal's structure and ground state.", "The ground state's bands, in r²SCAN+rVV10, touch or overlap only slightly, and that functional can close a real gap."]}, "run_times": {"this_property": ["Our DFT code, r²SCAN+rVV10 single point with electric field gradients, 2 runs (8 atoms): 26 s (588 k-points) and 48 s (1,260 k-points) on 16 vCPUs (Intel Xeon).", "Our DFT code, r²SCAN+rVV10 single point (8 atoms, 280 k-points): 22 s on 16 vCPUs (Intel Xeon).", "Together these used 26 vCPU-minutes."]}}